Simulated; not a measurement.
{"formula": "YBO3", "space_group": "C2/c", "property": "Seebeck coefficient against doping and temperature", "of": {"carriers": "electrons"}, "method": {"name": "Boltzmann equation at a constant relaxation time, on HSE06's bands with spin–orbit coupling, as our own script fitted them to its levels and r²SCAN's", "program": "The DFT code and BoltzTraP2 26.3.1", "known_error": "In our only tests with gaps over 1 eV in r²SCAN, on three oxides and TiCoSb, whose gaps reach 2.2 eV, it fell short of all 14 measured coefficients, typically by a third. Our checks add no k-points between the lines that a note describes, so a value can occasionally be off by several times what they show, above all where many bands cross near an edge, as in a supercell."}, "notes": ["Each mass is that of one parabolic band with as many electrons and the same conductivity or Seebeck coefficient.", "The values without an axis are for grains of all orientations side by side. In so low a symmetry the axes are the conductivity's principal ones, which are found anew at each doping and temperature.", "While one sign of carrier conducts, the coefficient depends on how the relaxation time changes with energy, and not on its length. The second set of values has scattering in proportion to the density of states, which in doped crystals missed measurements by more, nearly always falling short, and sometimes had the wrong sign.", "Doping only moves the Fermi level in the static crystal's bands, which is crude at 10²¹ per cm³. Phonon drag and polarons are left out, and whether the crystal can be so doped or so heated isn't calculated.", "The remaining notes are on the crystal's structure and ground state.", "The gap in r²SCAN is typically 20 to 30% too narrow, by our tests."], "caution": "Some of these results are doubtful; see the notes after them.", "structure": {"cell": {"a": 11.325, "b": 6.55, "c": 9.562, "beta": 112.83}, "sites": [["Y", "4c", 0.25, 0.25, 0], ["Y", "8f", 0.0856, 0.2438, 0.4993], ["B", "4e", 0, 0.8235, 0.25], ["B", "8f", 0.1197, 0.4626, 0.2468], ["O", "4e", 0, 0.3662, 0.25], ["O", "8f", 0.0482, 0.0667, 0.8915], ["O", "8f", 0.1078, 0.309, 0.748], ["O", "8f", 0.1256, 0.4083, 0.1029], ["O", "8f", 0.2222, 0.4075, 0.388]], "relaxed_in": "r²SCAN", "starting_structure": "a calculated one from the Open Quantum Materials Database"}, "values": {"net_doping_per_cm3": [1e+18, 1e+19, 1e+20, 1e+21], "seebeck_coefficient_microvolt_per_K": {"300 K": [-640, -443, -254, -91], "600 K": [-735, -537, -340, -156], "900 K": [-785, -586, -389, -198]}, "seebeck_coefficient_with_scattering_by_density_of_states_microvolt_per_K": {"300 K": [-544, -348, -167, -55], "600 K": [-663, -465, -271, -104], "900 K": [-725, -526, -330, -147]}, "seebeck_coefficient_by_axis_microvolt_per_K": {"best conducting": {"300 K": [-642, -444, -255, -91], "600 K": [-734, -536, -339, -154], "900 K": [-783, -585, -387, -196]}, "second": {"300 K": [-625, -428, -241, -86], "600 K": [-728, -530, -334, -154], "900 K": [-782, -583, -386, -196]}, "third": {"300 K": [-665, -467, -273, -98], "600 K": [-748, -550, -352, -164], "900 K": [-793, -594, -396, -203]}}, "conductivity_over_relaxation_time_1e18_per_ohm_m_s": {"300 K": [0.016, 0.16, 1.6, 13], "600 K": [0.013, 0.13, 1.3, 11], "900 K": [0.01, 0.1, 1.0, 9.5]}, "conductivity_over_relaxation_time_by_axis_1e18_per_ohm_m_s": {"best conducting": {"300 K": [0.023, 0.22, 2.2, 19], "600 K": [0.018, 0.18, 1.8, 15], "900 K": [0.015, 0.15, 1.4, 13]}, "second": {"300 K": [0.017, 0.17, 1.6, 12], "600 K": [0.012, 0.12, 1.2, 10], "900 K": [0.0098, 0.098, 0.97, 8.8]}, "third": {"300 K": [0.009, 0.09, 0.92, 8.7], "600 K": [0.0082, 0.082, 0.82, 7.6], "900 K": [0.0071, 0.071, 0.7, 6.6]}}, "fermi_level_above_the_conduction_band_bottom_eV": {"300 K": [-0.12, -0.06, 0.01, 0.1], "600 K": [-0.31, -0.19, -0.07, 0.08], "900 K": [-0.53, -0.35, -0.17, 0.03]}, "conductivity_mass_in_electron_masses": {"300 K": [1.7, 1.7, 1.8, 2.2], "600 K": [2.2, 2.2, 2.2, 2.5], "900 K": [2.7, 2.7, 2.7, 3.0]}, "seebeck_mass_in_electron_masses": {"300 K": [3.1, 3.1, 3.3, 3.2], "600 K": [3.3, 3.3, 3.3, 3.2], "900 K": [3.2, 3.2, 3.2, 3.1]}, "highest_power_factor_over_relaxation_time_1e10_W_per_m_K2_s": {"300 K": 14, "600 K": 27, "900 K": 37}, "doping_at_that_power_factor_per_cm3": {"300 K": 4e+20, "600 K": 9e+20, "900 K": 1e+21}, "seebeck_coefficient_at_that_power_factor_microvolt_per_K": {"300 K": -152, "600 K": -167, "900 K": -198}, "gap_of_these_bands_eV": 7.19}, "ground_state": {"method": "r²SCAN", "program": "dft", "energy_above_hull_meV_per_atom": 0, "magnetic_order": "none"}, "notes_on_the_results": {"notes": ["The bands are r²SCAN's, corrected by a fit to HSE06's own levels at 36 k-points. Near the edges the fit misses a point that is left out of it by about 4 meV, on average.", "The bands have a gap of 7.19 eV, against a gap of 5.98 eV in r²SCAN with spin–orbit coupling.", "Within 0.3 eV of their bottom, the conduction bands have minima at the zone-boundary point k = (1, 0, 0) (one valley), at the zone-boundary point k = (0.5, 0.5, −0.5) (2 valleys, 0.04 eV higher), at a point near k = (0.12, 0.68, −0.21) (4 valleys, 0.19 eV higher) and at a point near k = (0.97, 0.25, −0.33) (4 valleys, 0.28 eV higher). Here k is in the reciprocal axes of the conventional cell. Valleys with a barrier of under 15 meV between them count as one. Where two bands cross, the interpolation can make the crossing look like a valley.", "The sums count the calculated bands' states within 1.2 eV of the band edges, with BoltzTraP2's limit on the Fermi function's argument (fd._FD_XMAX) set to 60. For the second set, our script finds the mean squared velocity at each energy in bins of 0.005 meV, on up to eight randomly shifted k-meshes.", "BoltzTraP2 interpolated the bands from 856 k-points that symmetry leaves distinct, and misses further points near the edges by about 1 meV. The crystal's lattice planes lie up to 8.8 Å apart, so each k-point near a band edge was put on a line of 16 across the zone, at right angles to those planes. As a check, the sums were repeated with lines of half as many, and with a Fourier series that is smoother from one line to the next, each time with other random shifts. That changes the given tables of Seebeck coefficients and conductivities by 4% or less, with a coefficient's size taken as at least 86 μV/K and at most 500.", "The highest power factor is sought among the dopings of 10¹⁷ to 10²¹ per cm³ that give the coefficient the carriers' own sign, and leave the Fermi level within 0.5 eV of the gap. At 900 K it is still rising at one of those limits."]}, "run_times": {"this_property": ["r²SCAN+SOC single point with band energies, 9 runs (30 atoms, 30 k-points): from 9 s (bands at 9 k-points) to 69 s (bands at 60 k-points) on 16 vCPUs, summing to 5.5 min.", "Gaussian-process model of a hybrid's correction to the bands, 3 runs: 3 to 5 s each on 4 vCPUs (Intel Xeon), summing to 11 s.", "HSE06+SOC single point with band energies, 4 runs (30 atoms, 15 k-points, light settings): from 78 s (bands at 6 k-points) to 1.8 min (bands at 9 k-points) on 32 vCPUs (Intel Xeon), summing to 5.8 min.", "r²SCAN+SOC single point with band energies, 8 runs (30 atoms, 30 k-points): from 47 s (bands at 71 k-points) to 1.8 min (bands at 72 k-points) on 16 vCPUs (Intel Xeon), summing to 9.0 min.", "BoltzTraP2, band interpolation and Boltzmann transport, 3 runs (30 atoms, 26 bands): from 60 s (564 irreducible k-points) to 71 s (856 irreducible k-points) on 4 vCPUs (Intel Xeon), summing to 3.2 min.", "BoltzTraP2, band interpolation and search for valleys (30 atoms, 26 bands, 292 irreducible k-points): 6 s on 4 vCPUs (Intel Xeon).", "Together these used 7.2 vCPU-hours."]}}